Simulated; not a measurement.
{"formula": "LiNb10O18", "space_group": "P2_1/c", "property": "magnetic ground state among collinear orders", "method": {"name": "r²SCAN", "program": "dft", "known_error": "On oxides and halides that come out as metals without a U in our tests, it told rightly whether a magnet has a net moment or is an antiferromagnet in 25 of 44, and gave moments to 32 of 38 that have no magnetic order. Its competing phases and elements may have used one too. Put on one zero, their energies agreed within 0.13 meV per atom in nine of ten, but about one magnetic run in fifty ended in another state."}, "caution": "Some of these results are doubtful; see the notes after them.", "structure": {"cell": {"a": 7.895, "b": 9.393, "c": 10.229, "beta": 110.25}, "sites": [["Li", "2a", 0, 0, 0], ["Nb", "4e", 0.0065, 0.1154, 0.6704], ["Nb", "4e", 0.1762, 0.6259, 0.1252], ["Nb", "4e", 0.1979, 0.1251, 0.4823], ["Nb", "4e", 0.3927, 0.1104, 0.2695], ["Nb", "4e", 0.3856, 0.6388, 0.4414], ["O", "4e", 0.0118, 0.2391, 0.85], ["O", "4e", 0.1913, 0.7449, 0.4637], ["O", "4e", 0.2012, 0.0021, 0.3001], ["O", "4e", 0.1947, 0.5145, 0.3062], ["O", "4e", 0.2038, 0.2461, 0.1455], ["O", "4e", 0.4102, 0.0087, 0.0916], ["O", "4e", 0.3975, 0.5034, 0.1114], ["O", "4e", 0.4126, 0.7292, 0.2793], ["O", "4e", 0.4218, 0.2377, 0.4291]], "relaxed_in": "r²SCAN", "starting_structure": "a calculated one from the Materials Project"}, "values": {"magnetic_order": "none", "kind_of_order_is_decided_in_this_method": false, "net_moment_μB_per_formula_unit": 0.0}, "ground_state": {"method": "r²SCAN", "program": "dft", "energy_above_hull_meV_per_atom": 32}, "notes_on_the_results": {"notes": ["The magnetic order is undecided, since the lowest states are too close to rank with confidence. One of them has a net moment of 0.5 μB per formula unit, and the values are for another.", "This is the lowest state found from 13 collinear starts. With the two compared states relaxed and with the full k-points, this state lies within 0.1 meV per magnetic atom of parallel spins. The atoms that count as magnetic here are 2/5 of the Nb.", "The ground state's Fermi level lies about 0.3 eV above a gap of about 0.4 eV, with 2 electrons between them for every 58 atoms."]}}